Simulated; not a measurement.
{"material": "amorphous Ti₅₈Nb₁₉Al₁₄La₉ oxide", "family": "amorphous high-κ oxides", "design": {"base": "Ti", "second": "Nb", "second_percent": 19, "third": "Al", "third_percent": 14, "fourth": "La", "fourth_percent": 9, "nitrogen": 0}, "nominal_atomic_percent": {"Al": 4.7, "La": 3.02, "Nb": 6.38, "O": 66.44, "Ti": 19.46}, "method": "One cell of this glass, which learned potentials quenched from the melt and DFT then relaxed. One cell's values scatter about the glass's. Springs kept the hot anions from pairing. So fast a quench leaves more disorder than a real glass has, and the composition may really crystallise or unmix. VASP then calculated the cells in r²SCAN+rVV10 at one k-point, without spin. A cell counts as relaxed if no force is over 0.15 eV/Å. A learned potential proposes how the ions follow a strain or a field, and directions in which it slides are pinned. That can leave one cell's modulus a fifth too high. The moduli are Voigt's averages, an upper bound. Neighbours are counted within 1.32 times the cation's usual distance to its three nearest anions, and their means are over the cations. The mean bond length averages each kind of bond's median. The formation energy is from the elements' crystals and molecules, whose runs had their own cutoff and k-meshes, with no correction. The electrons' responses are plain r²SCAN's. The spectrum is of independent electrons on a finer mesh, with the empty bands raised by HSE06's shift. Tauc's line is fitted where α is 30,000 to 200,000 per cm, and no gap is given where it ends well below the cells' lowest transitions. The index is at 633 nm, from ε∞ in a finite field, with that spectrum's dispersion.", "check_against_measurements": {"summary": "Against measurements on dense films and bulk glasses of oxides and oxynitrides, this method's mean error, and its root-mean-square error in a change, were: density 1% low and 5% (45 cases); Young's modulus 18% low and 21% (29 cases); index 1% high and 3% (34 cases); dielectric constant κ 3% low and 37% (76 cases); Tauc gap 13% low and 23% (31 cases, and 1 with no value). Over amorphous materials of all sorts, they were 1% high and 2% for 50 bond lengths, and 1% high and 13% for 53 coordination numbers. No formation energy or thermal conductivity was compared.", "properties": {"density": {"bar": "met", "least_change_taken_as_resolved": "12%"}, "Young's modulus": {"bar": "missed, with an error in a change of 21% (23% among films), against a bar of 11% and 64% for predicting no change", "least_change_taken_as_resolved": "26%"}, "refractive index": {"bar": "missed, with an error in a change of 4.1% among films, against a bar of 3.5% and 19% for predicting no change", "least_change_taken_as_resolved": "7%"}, "dielectric constant κ": {"bar": "missed, with an error in a change of 37% (45% among films), against a bar of 15% and 90% for predicting no change", "least_change_taken_as_resolved": "57%"}, "Tauc gap": {"bar": "missed, with an error in a change of 23%, against a bar of 9% and 39% for predicting no change", "least_change_taken_as_resolved": "26%"}, "mean bond length": {"bar": "missed, with an error in a change of 2.7% among films, against a bar of 2% and 22% for predicting no change", "least_change_taken_as_resolved": "4%"}, "mean coordination number": {"bar": "missed, with an error in a change of 13% (15% among films), against a bar of 10% and 69% for predicting no change", "least_change_taken_as_resolved": "17%"}}}, "atoms_in_the_cell": {"Al": 4, "La": 3, "Nb": 7, "O": 68, "Ti": 20}, "density_g_per_cm3": 4.267, "youngs_modulus_gpa": 112.839, "mean_coordination": 5.676, "mean_bond_length_angstrom": 2.011, "formation_energy_ev_per_atom": -3.248, "bulk_modulus_gpa": 102.941, "shear_modulus_gpa": 42.83, "failures": [], "structure_from_the_learned_potential": {"cubic_cell_side_angstrom": 10.791, "positions_angstrom": {"Al": [[6.99, 4.574, 8.627], [4.314, 9.783, 0.559], [8.719, 6.067, 7.329], [9.549, 3.115, 7.088]], "La": [[10.271, 8.435, 5.371], [3.027, 5.966, 0.679], [2.201, 2.005, 6.934]], "Nb": [[4.885, 0.779, 4.638], [9.902, 4.849, 10.423], [1.292, 5.251, 8.198], [7.889, 9.739, 0.87], [5.084, 6.856, 7.742], [8.463, 4.328, 4.314], [1.963, 8.921, 8.957]], "O": [[8.974, 2.901, 5.446], [0.212, 0.857, 6.979], [1.223, 2.31, 3.971], [2.25, 0.178, 5.084], [7.654, 9.813, 2.984], [8.145, 2.552, 3.058], [9.855, 9.235, 1.025], [0.881, 0.455, 1.909], [4.517, 6.341, 9.34], [7.951, 8.808, 9.932], [5.566, 5.956, 1.177], [9.182, 2.069, 8.45], [9.163, 7.789, 7.424], [3.154, 8.153, 4.797], [3.717, 6.332, 3.247], [9.899, 0.273, 4.468], [0.878, 1.311, 9.736], [6.511, 2.9, 9.167], [4.225, 4.071, 2.42], [3.852, 8.392, 1.57], [5.945, 7.282, 3.655], [9.585, 5.969, 1.029], [4.333, 6.1, 6.077], [2.309, 2.574, 1.374], [1.092, 7.305, 1.565], [10.104, 5.731, 8.638], [3.996, 9.319, 9.69], [6.058, 9.966, 0.784], [8.776, 0.621, 1.859], [1.27, 8.711, 6.825], [7.418, 5.207, 2.654], [2.673, 10.468, 7.861], [7.554, 7.816, 1.48], [9.948, 4.644, 3.359], [6.115, 4.403, 4.611], [0.861, 9.362, 3.461], [8.736, 5.743, 5.534], [1.833, 7.052, 9.255], [7.978, 0.763, 10.518], [0.403, 3.724, 7.309], [1.878, 9.718, 0.128], [4.072, 1.789, 3.247], [9.328, 3.202, 0.349], [0.954, 6.616, 4.344], [8.368, 4.309, 7.606], [6.715, 0.954, 4.688], [3.665, 8.261, 7.495], [3.779, 0.695, 0.673], [4.454, 2.377, 5.886], [2.838, 4.13, 8.249], [1.541, 4.876, 2.421], [7.015, 6.354, 7.948], [4.779, 9.979, 3.591], [9.456, 7.391, 3.355], [0.967, 4.725, 10.286], [7.745, 5.199, 10.179], [0.217, 9.547, 8.987], [7.946, 8.643, 5.225], [3.91, 1.707, 8.624], [3.017, 4.327, 4.874], [6.09, 0.277, 8.479], [4.192, 3.639, 10.717], [4.528, 10.443, 6.199], [8.592, 10.541, 7.975], [5.419, 4.448, 7.612], [1.725, 6.112, 6.668], [6.034, 8.649, 7.751], [6.224, 2.32, 1.211]], "Ti": [[0.852, 0.466, 3.823], [7.89, 8.868, 8.163], [2.647, 6.212, 4.948], [7.687, 8.071, 3.615], [4.353, 8.22, 3.312], [0.706, 9.166, 1.585], [1.846, 1.01, 0.452], [8.313, 0.746, 3.715], [0.066, 6.254, 2.758], [10.385, 0.481, 8.534], [4.437, 2.392, 1.36], [5.425, 5.393, 2.95], [2.727, 9.429, 6.102], [2.357, 3.435, 3.092], [7.419, 6.101, 1.015], [4.786, 4.188, 5.807], [8.061, 2.188, 1.208], [7.498, 1.31, 8.894], [4.672, 10.062, 8.092], [4.473, 3.276, 8.982]]}}, "structure_relaxed_by_dft": {"cubic_cell_side_angstrom": 10.781, "positions_angstrom": {"Al": [[6.989, 4.566, 8.615], [4.325, 9.778, 0.557], [8.713, 6.066, 7.318], [9.544, 3.102, 7.088]], "La": [[10.269, 8.431, 5.368], [3.029, 5.969, 0.681], [2.202, 1.997, 6.963]], "Nb": [[4.848, 0.782, 4.636], [9.89, 4.85, 10.403], [1.287, 5.248, 8.178], [7.886, 9.739, 0.87], [5.081, 6.836, 7.739], [8.435, 4.303, 4.31], [1.948, 8.917, 8.942]], "O": [[8.937, 2.887, 5.46], [0.202, 0.861, 6.969], [1.223, 2.311, 3.984], [2.299, 0.196, 5.073], [7.655, 9.79, 2.982], [8.136, 2.551, 3.057], [9.843, 9.224, 1.049], [0.866, 0.466, 1.915], [4.506, 6.326, 9.34], [7.974, 8.808, 9.923], [5.559, 5.946, 1.167], [9.184, 2.075, 8.462], [9.149, 7.792, 7.406], [3.156, 8.136, 4.793], [3.703, 6.325, 3.226], [9.894, 0.257, 4.457], [0.898, 1.323, 9.704], [6.503, 2.895, 9.151], [4.218, 4.064, 2.421], [3.833, 8.392, 1.553], [5.929, 7.268, 3.64], [9.585, 5.967, 1.026], [4.334, 6.093, 6.059], [2.298, 2.571, 1.38], [1.091, 7.303, 1.569], [10.112, 5.754, 8.615], [3.958, 9.299, 9.689], [6.054, 9.978, 0.789], [8.768, 0.624, 1.864], [1.285, 8.716, 6.823], [7.41, 5.21, 2.639], [2.674, 10.456, 7.849], [7.543, 7.812, 1.473], [9.928, 4.634, 3.368], [6.108, 4.398, 4.6], [0.903, 9.361, 3.472], [8.706, 5.729, 5.529], [1.828, 7.051, 9.223], [8.002, 0.763, 10.504], [0.406, 3.725, 7.288], [1.834, 9.725, 0.114], [4.042, 1.791, 3.242], [9.334, 3.204, 0.357], [0.949, 6.633, 4.336], [8.388, 4.308, 7.625], [6.679, 0.948, 4.655], [3.675, 8.252, 7.48], [3.759, 0.687, 0.682], [4.444, 2.372, 5.889], [2.853, 4.126, 8.224], [1.523, 4.875, 2.417], [7.011, 6.343, 7.939], [4.762, 9.965, 3.592], [9.447, 7.395, 3.354], [0.972, 4.73, 10.261], [7.742, 5.19, 10.164], [0.188, 9.542, 8.973], [7.921, 8.641, 5.233], [3.932, 1.696, 8.627], [3.019, 4.324, 4.86], [6.09, 0.234, 8.556], [4.184, 3.626, 10.71], [4.547, 10.429, 6.214], [8.57, 10.554, 7.941], [5.425, 4.454, 7.597], [1.729, 6.11, 6.649], [6.029, 8.621, 7.776], [6.216, 2.297, 1.213]], "Ti": [[0.858, 0.457, 3.819], [7.884, 8.873, 8.154], [2.644, 6.209, 4.929], [7.685, 8.048, 3.628], [4.34, 8.211, 3.3], [0.71, 9.157, 1.586], [1.839, 1.004, 0.45], [8.295, 0.725, 3.713], [0.07, 6.226, 2.752], [10.373, 0.484, 8.532], [4.431, 2.388, 1.364], [5.421, 5.388, 2.935], [2.747, 9.429, 6.088], [2.341, 3.42, 3.088], [7.413, 6.102, 1.004], [4.776, 4.184, 5.798], [8.057, 2.194, 1.207], [7.495, 1.296, 8.885], [4.669, 10.041, 8.097], [4.473, 3.279, 8.974]]}}, "run_times": ["melt and quench on the learned potential PET-MAD-S 1.6 (with VASP's single points, to correct its pressure), 6 runs (98 to 102 atoms): 5,882 to 6,219 s each on 4 vCPUs (AMD EPYC).", "r²SCAN+rVV10 relaxation in VASP, 6 runs (98 to 102 atoms): 593 to 1,636 s each on 16 vCPUs (AMD EPYC, Intel Xeon).", "r²SCAN response to a field in VASP, 4 runs (98 to 102 atoms): 2,596 to 3,849 s each on 16 vCPUs (AMD EPYC).", "r²SCAN+rVV10 force constants in VASP, 4 runs (98 to 102 atoms): 612 to 1,543 s each on 16 vCPUs (AMD EPYC, Intel Xeon).", "r²SCAN+rVV10 elastic constants in VASP, 6 runs (98 to 102 atoms): 1,511 to 2,052 s each on 16 vCPUs (AMD EPYC).", "HSE06 levels in VASP, 4 runs (98 to 102 atoms): 196 to 506 s each on 16 vCPUs (AMD EPYC, Intel Xeon).", "r²SCAN optical spectrum in VASP, 4 runs (98 to 102 atoms): 778 to 1,117 s each on 16 vCPUs (AMD EPYC)."]}